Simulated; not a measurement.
{"fragment": "I", "formula": "I", "covered_by": "Ru*, 16 in the cell, or 16.5 a nm²", "face": "CsCl-type RuSi(110)", "about": "Part of a network of reactions for the thermal atomic layer deposition of RuSi on itself. The slab was cut from the crystal at rev-vdW-DF2's lattice (a = 2.931 Å), and is 6.3 Å thick, with its lowest 50% of atoms held and Ru and Si outermost. In rev-vdW-DF2 it had the lowest surface energy of 8 endings of 5 low-index faces that aren't polar, each in its smallest cell, at chemical potentials midway between those of the film's equilibria with its two neighbouring solids. In rev-vdW-DF2's tests of this slab with Cl, CO and an adatom, a finer k-mesh than the energies' moved an energy of adsorption by up to 0.03 eV (1.5%), a wider cell (where the site was the same) by 0.02 eV (1.1%), and more held layers by 0.04 eV (2.2%), where the percentages are of those energies' mean size. The film is taken to be this form of the crystal, though it may grow in another, or be amorphous.", "method": "Plane-wave PAW DFT in our DFT code. rev-vdW-DF2 made the structures and vibrations, from starts that learned potentials proposed, and r²SCAN+rVV10, optB88-vdW and RPBE are single points on those structures. optB88-vdW is close kin to rev-vdW-DF2, so their agreement shows little. RPBE has no dispersion, so it binds large fragments too weakly, to the slab and to each other. A star marks what is adsorbed. Energies are electronic, with no zero-point energy unless they say so. PET-MAD ran with D3 dispersion. The slab is Ru32Si32, with its lowest 32 atoms held, in a cell of 0.97 nm² by 25 Å, with a dipole correction. Its k-mesh is 2×2 shifted for structures and 3×3 for energies, which are extrapolated from a Gaussian smearing of 0.2 eV. Each energy had a search for lower electronic states. rev-vdW-DF2's also tested for a magnet, and the other methods have spin only where it found one. But r²SCAN+rVV10, which favours magnets, was tried with spin on this layer in any case. In a bond or a structure the slab's atoms are marked (s) and the layer's (l), and z is from the slab's highest atom under the layer alone. Atoms count as bonded within 1.22 times the sum of their covalent radii plus 0.1 Å, and hollows of different stacking aren't told apart. Wavenumbers are with the slab held still, so by the reduced mass the stretch of a bond to one of its atoms is too low, by up to about half where that atom is much the lighter. The layer is held still too, so the stretch of a heavy atom's bond to one of its light atoms can be several times too low. The layer serves as the surface. Its atoms stay near their places in the lowest arrangement found in which all touch the slab, and none of the slab's moves by over about 1.8 Å. Each energy is taken against that layer alone. Whatever the equation names is added to the whole layer. Whether such a layer would form, or last at a process's temperature, isn't tested here.", "the_layer_alone_in_rev-vdW-DF2": {"copies_by_their_bonds": {"Ru to 2 Ru and 2 Si": 8, "Ru to 2 Ru": 8}, "contacts_of_bonding_length_between_copies": {"Ru–Ru": 44}}, "known_errors": ["Against 9 binding energies of H, O and small molecules on Ru, Rh and Ir, derived from measurements, the mean absolute error was 0.33 eV (29% of the mean size) in rev-vdW-DF2, 0.49 (43%) in r²SCAN+rVV10, 0.33 (29%) in optB88-vdW and 0.29 (25%) in RPBE. In rev-vdW-DF2, all of them were too strong. RPBE's error is mostly that of NH₃ and two alkanes, which it binds too weakly or not at all. In rev-vdW-DF2, 7 differences between them of over 0.2 eV (0.61 on average) were 25% off, and 100% had the right sign. So rev-vdW-DF2 missed our pass mark (0.2 eV and 25%, with differences under 50% off and 85% right in sign). Trends between faces are barely tested. No measured case had a halogen, a precursor or a large ligand, or was on Mo or a compound.", "That check is of clean faces. Among spectators only two values were checked, water's binding among O on Ru and CO's barrier to burning among O on Rh (with 0.44 of a layer, against the measured 0.5), and the mean absolute error was 0.18 eV (20% of the mean size) in rev-vdW-DF2, 0.33 (37%) in r²SCAN+rVV10, 0.18 (21%) in optB88-vdW and 0.27 (30%) in RPBE. These are too few for a pass.", "A lower arrangement may exist. A fragment that is no step's reactant has seldom had such a start.", "Of 161 random states and tops on covered faces, a search twice as long from another seed found one lower by over 0.1 eV for 29 (18%), by 1.12 eV at most, and only a higher one for 25. It found one for 1 of the 2 that had none.", "In 14 random cases with no spin in the narrower cells, VASP's r²SCAN+rVV10 gave the saddles' heights over their two ends within 0.008 eV of this program's on average (1.0% of their mean size), and 0.04 eV at worst."], "search": "The learned potential PET-MAD relaxed 32 starts. Another learned potential relaxed the lowest again, with more starts. DFT relaxed 4 of the proposed structures.", "reaction": "I(g) → I*", "its_energy_eV": {"covered": {"rev-vdW-DF2": -3.74, "r²SCAN+rVV10": -4.22, "optB88-vdW": -3.63, "RPBE": -2.99, "range": "1.23 eV, 34% of their mean size (0.59 eV without RPBE)", "signs": "agree"}, "clean": {"rev-vdW-DF2": -2.73, "r²SCAN+rVV10": -2.78, "optB88-vdW": -2.67, "RPBE": -2.12}}, "rise_from_the_clean_face_eV": {"rev-vdW-DF2": -1.01, "r²SCAN+rVV10": -1.44, "optB88-vdW": -0.96, "RPBE": -0.88, "range": "0.56 eV, 52% of their mean size (0.48 eV without RPBE)", "signs": "agree"}, "in_rev-vdW-DF2": {"bonded": "I to 3 Ru", "bonded_on_the_clean_face": "I to 2 Ru", "bonds_to_the_slab_Å": {"I1–Ru(l)": [2.65, 2.65, 2.84]}, "bader_charge_e": -0.11, "work_function_eV": {"the_layer_alone": 5.37, "with_it": 5.01}, "wavenumbers_cm-1": "42 104 127", "structure_Å": "I1 0.00 0.00 4.30; Ru(l) -0.66 -1.75 2.43; Ru(l) -1.22 0.86 1.89; Ru(l) 1.43 1.20 2.42"}, "doubts": ["Some of these results are doubtful; see the notes after them."], "notes_on_the_results": {"doubts": ["I* had the program's warning on its electronic state: changed order, unconfirmed state.", "The layer alone has a moment in r²SCAN+rVV10 that differs from rev-vdW-DF2's by over 2 μB, so that energy may include the slab's own magnetism.", "The layer alone had the program's warning on its electronic state: lower energy magnetic state, saddle point, unconfirmed state."]}, "run_times": ["a search for a fragment's layers with the learned potential PET-MAD (84 atoms): 1,444 s on 16 vCPUs (AMD EPYC).", "anneals by molecular dynamics, and relaxations with a learned potential, and not DFT (80 atoms): 125 s on one shared H100.", "relaxations with a learned potential, and not DFT, 2 runs (80 to 81 atoms): 1 to 6 s each on one shared H100.", "rev-vdW-DF2 relaxation of a slab in our DFT code, 8 runs (80 to 81 atoms): 95 to 328 s each on 16 vCPUs (AMD EPYC, Intel Xeon).", "rev-vdW-DF2 single point on a slab in our DFT code, with a search for lower electronic states, 5 runs (80 to 81 atoms): 61 to 429 s each on 16 vCPUs (AMD EPYC, Intel Xeon).", "a search for a fragment's poses with the learned potential PET-MAD (81 atoms): 46 s on 16 vCPUs (AMD EPYC).", "r²SCAN+rVV10 single point on a slab in our DFT code, with a search for lower electronic states, 4 runs (80 to 81 atoms): 137 to 1,899 s each on 16 vCPUs (AMD EPYC, Intel Xeon).", "optB88-vdW single point on a slab in our DFT code, with a search for lower electronic states, 2 runs (80 to 81 atoms): 42 to 104 s each on 16 vCPUs (AMD EPYC, Intel Xeon).", "RPBE single point on a slab in our DFT code, with a search for lower electronic states, 2 runs (80 to 81 atoms): 34 to 57 s each on 16 vCPUs (AMD EPYC, Intel Xeon).", "rev-vdW-DF2 force constants of an adsorbate by finite differences in our DFT code (81 atoms): 138 s on 16 vCPUs (Intel Xeon)."]}